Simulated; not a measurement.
{"formula": "Pt", "space_group": "Fm-3m", "property": "relaxed structure and ground state", "method": {"name": "revPBE", "program": "dft", "in_general": "The crystal is relaxed with density functional theory in a plane-wave PAW code, using revPBE, a GGA functional, with spin. DFT starts from a learned potential's guess (PET-MAD or PET-OMat) where that lies near the starting structure, and from the starting structure too where the guess goes far. A few collinear magnetic orders are tried wherever a moment survives, and the relaxation keeps the starting symmetry unless such an order lowers it. All this is at 0 K, for perfectly ordered crystals, without zero-point energy, spin–orbit coupling, a Hubbard U or long-range dispersion forces."}, "values": {"volume_Å3_per_atom": 15.83, "density_g_per_cm3": 20.46, "formation_energy_eV_per_atom": 0.0, "band_gap_eV": 0.0, "magnetic_order": "none"}, "structure": {"cell": {"a": 3.986}, "sites": [["Pt", "4a", 0, 0, 0]], "relaxed_in": "revPBE", "starting_structure": "a measured one from the Crystallography Open Database", "before_relaxation": {"space_group": "Fm-3m", "cell": {"a": 3.922}, "sites": [["Pt", "4a", 0, 0, 0]]}}, "measured": ["Measured at an unlisted temperature: a = 3.922 Å (Ochi et al., Inorganic Chemistry, 2013; COD 4334349). The relaxed volume is 5.0% larger."], "notes_on_the_results": {"notes": ["Relaxed Pt: space group Fm-3m, 1 atom in the primitive cell, 15.83 Å³ per atom, 20.46 g/cm³", "Neighbours: Pt has 12 Pt at 2.82 Å [cuboctahedron].", "Formation energy: 0.000 eV per atom, from fcc Pt (space group Fm-3m).", "Magnetism: no moments. No lower state came from starting with parallel or opposed spins.", "Band gap (revPBE): none, so it is a metal. The density of states at the Fermi level, averaged over about 0.1 eV, is 2.14 per eV per atom."]}, "run_times": {"this_calculation": ["revPBE single point, 6 runs: from 1 s (1 atom, 8×8×8 k-mesh, spin-polarised) to 4 s (2 atoms, 1,728 k-points, spin-polarised, light settings) on 4 vCPUs (AMD EPYC), summing to 11 s.", "revPBE relaxation, 2 runs (1 atom): 3 s (18×18×18 k-mesh, 6 steps) and 4 s (23×23×23 k-mesh, 4 steps) on 4 vCPUs (AMD EPYC).", "revPBE single point with band energies (1 atom, 14×14×14 k-mesh, bands at 376 k-points): 1 s on 4 vCPUs (AMD EPYC).", "Together these used 76 vCPU-seconds."]}}